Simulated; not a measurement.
{"kind": "a ferroelectric domain wall in a random alloy", "material": "Al₀.₅₀₀Sc₀.₅₀₀N", "phase": "wurtzite (P6₃mc), whose non-polar parent has flat hexagonal layers. That phase is assumed, and needn't be the stable one, nor switch in practice", "condition": "on its own relaxed lattice", "wall": "180° wall on (10-10), the zigzag inversion boundary IDB*", "method": "Plane-wave PAW DFT at 0 K, with no applied field and no zero-point energy, in the DFT code, whose builds are named with the runs below. The main method is r²SCAN+rVV10, on whose forces the structures were relaxed. The periodic cell has 216 sites and two walls, and is 26 Å long. It holds one random arrangement (number 2), with the guests spread evenly over the planes, and its lattice is the single domain's, relaxed in the host's shape. The wall's energy is the mean of four walls, from two cells in which the domains have changed places, so that the alloy's local preference for either domain cancels. One wall was then put at four places, 2.9 Å apart, which climbing elastic bands join, with the wall held flat, so that all the rows of atoms in one plane reverse together. A wall that moves row by row meets lower barriers. The learned potential PET-MAD proposed starts and steps. It relaxed 6 shaken copies of each single domain, 11 of each place of the wall and several starting paths for each band, and DFT tried the lowest. A copy of a single domain in which a row had reversed wasn't counted, though in a rich alloy one can be lower. The values in r²SCAN, PBEsol, LDA and HSE06 are single points on the main method's structures, stretched as each one's lattice of the pure host is, which tend to agree better than separate relaxations would. In a rich alloy the pure host's stretch leaves the other methods under stress. The DFT code's energies are on a shifted 2×2×1 k-mesh, at a cutoff of 540 eV (510 in HSE06). Its search for lower electronic states was on for each of those points, which were closed shells, without spin.", "numerical_checks": "One arrangement in a small cell is only a sample. Along one series of AlScN the wall's energy strayed from a smooth trend by up to about 20%. Barriers hold only for the cell that is named, since in AlN eight lone defects' effects on one changed by 100% of their mean size, on average, in a cell of twice the area.", "series": ["The 180° wall on (10-10), the zigzag inversion boundary IDB*, in AlN alloyed with Sc, in arrangement 2, changing the share of its Al that is replaced", "The 180° wall on (10-10), the zigzag inversion boundary IDB*, in AlN with about 50% of its Al replaced, in arrangement 2, changing the guests"], "lab_check": "No measured barrier or binding energy was found, nor any directly measured wall energy, so those are unchecked. The main method met five of six marks on walls' structure and gap, which were set beforehand. At GaN's (10-10) wall one domain's Ga layers lie 7.5 pm along c from the other's N layers, against a measured 8 ± 1 (7% less), and the wall expands by 4.7 pm, against 0 ± 4, which is the miss (1.7% of the planes' spacing; Labat et al., doi:10.1021/acsnano.5b03857). That plane is lower than (11-20), as is seen. The gap there is unchanged within 0.4%, where luminescence suggests a fall of 0.55% (arXiv:1607.04036). That met its mark only barely, so small changes of a gap shouldn't be trusted. In GaN with 31% Sc, the steps between facing columns are 2% larger for the metals, and 15% smaller for N, than those imaged in a film that its authors modelled at that share (arXiv:2312.08645).", "wall_energy_mJ_per_m2": {"r²SCAN+rVV10": 73, "r²SCAN": 71, "PBEsol": 72, "LDA": 76, "HSE06": 68}, "mean_barrier_of_the_three_steps_in_both_directions_mJ_per_m2": {"r²SCAN+rVV10": 169, "r²SCAN": 172, "PBEsol": 143, "LDA": 150, "HSE06": 166}, "agreement": "The methods agree on the sign of the wall's energy, and span 11% of the largest value. The methods agree on the sign of the mean barrier to one step of the wall, and span 17% of the largest value.", "frame": "The wall lies in the xy plane, with the domain A above it and B below, and a step moves it upwards, so that B grows. From the non-polar parent, A's cations are shifted against its anions towards +x, and B's towards −x, and at a 90° wall both towards +z as well. A row is a line of atoms along x.", "steps": [{"band": 1, "cations_in_the_rows_that_reverse": {"Sc": 3, "Al": 7}, "barrier_upwards_and_downwards_eV": {"r²SCAN+rVV10": [1.032, 1.161], "r²SCAN": [1.052, 1.175], "PBEsol": [0.877, 0.984], "LDA": [0.896, 1.01], "HSE06": [1.028, 1.136]}}, {"band": 2, "cations_in_the_rows_that_reverse": {"Al": 6, "Sc": 2}, "barrier_upwards_and_downwards_eV": {"r²SCAN+rVV10": [1.073, 0.974], "r²SCAN": [1.085, 0.988], "PBEsol": [0.895, 0.829], "LDA": [0.928, 0.861], "HSE06": [1.037, 0.95]}}, {"band": 3, "cations_in_the_rows_that_reverse": {"Sc": 3, "Al": 7}, "barrier_upwards_and_downwards_eV": {"r²SCAN+rVV10": [1.104, 0.832], "r²SCAN": [1.115, 0.857], "PBEsol": [0.959, 0.704], "LDA": [0.997, 0.731], "HSE06": [1.074, 0.82]}}], "in_r²SCAN+rVV10": {"lattice_Å": {"a": 3.392, "c": 4.782}, "shift_between_the_domains_as_a_share_of_the_pure_host's": 0.612, "wall's_area_in_the_cell_Å2": 97.3, "pure_host's_wall_energy_mJ_per_m2": 257, "bonds_and_charges": {"about": "An ion's neighbours are the counter-ions within 1.27 times the mean of its three shortest bonds.", "in_a_single_domain": {"Sc": {"ions_by_number_of_neighbours": {"4": 15, "5": 39}, "shortest_mean_longest_bond_Å": [1.992, 2.168, 2.64], "least_and_most_Bader_charge": [1.86, 1.91]}, "N": {"least_and_most_Bader_charge": [-2.49, -1.8]}, "Al": {"ions_by_number_of_neighbours": {"4": 54}, "shortest_mean_longest_bond_Å": [1.848, 1.918, 2.054], "least_and_most_Bader_charge": [2.47, 2.5]}}, "within_2.9_Å_of_the_walls": {"Sc": {"ions_by_number_of_neighbours": {"4": 4, "5": 20}, "shortest_mean_longest_bond_Å": [1.988, 2.182, 2.619], "least_and_most_Bader_charge": [1.87, 1.91]}, "N": {"least_and_most_Bader_charge": [-2.47, -1.95]}, "Al": {"ions_by_number_of_neighbours": {"4": 24}, "shortest_mean_longest_bond_Å": [1.848, 1.914, 2.057], "least_and_most_Bader_charge": [2.48, 2.51]}}}}, "gap_on_the_k-mesh,_which_misses_Γ,_in_a_single_domain_and_with_the_walls_eV": {"r²SCAN+rVV10": [3.18, 3.04], "HSE06": [4.04, 3.9]}, "structure_in_r²SCAN+rVV10": {"about": "The atoms within 2.9 Å of the plane where the domains were joined, in Å.", "cell": [[9.563, 0.0, 0.0], [0.0, 10.177, 0.0], [-0.063, 1.896, 26.485]], "atoms": ["Sc -0.088 6.701 -2.068", "N 2.409 6.661 -2.093", "Al -0.295 0.021 -2.000", "N 2.571 0.191 -1.863", "Al -0.240 3.363 -1.981", "N 2.615 3.353 -1.843", "Sc 4.612 6.728 -1.985", "N 7.327 6.628 -2.057", "Sc 4.712 0.084 -1.856", "N 7.320 0.028 -2.095", "Al 4.531 3.355 -1.909", "N 7.471 3.492 -1.879", "Sc 2.269 8.507 -1.003", "N -0.047 8.567 -0.976", "Al 2.105 1.777 -0.967", "N 0.097 1.686 -1.023", "Al 2.165 5.002 -1.048", "N 0.277 4.920 -1.131", "Sc 7.160 8.444 -0.995", "N 4.846 8.443 -0.832", "Sc 7.157 1.757 -0.859", "N 5.066 1.872 -0.930", "Al 6.916 5.046 -1.047", "N 5.007 4.950 -1.083", "Al 0.133 8.539 0.974", "N 2.031 8.479 0.971", "Al 0.259 1.752 0.949", "N 2.220 1.907 0.961", "Sc 0.022 5.090 0.890", "N 2.360 5.071 0.859", "Al 5.083 8.539 1.028", "N 7.044 8.664 1.077", "Sc 4.848 1.772 1.102", "N 6.968 1.736 1.273", "Sc 4.842 5.136 0.957", "N 7.164 5.067 0.882", "Sc 2.435 10.193 1.941", "N -0.123 10.254 1.792", "Al 2.602 3.531 1.965", "N -0.258 3.308 1.825", "Sc 2.450 6.816 2.011", "N -0.071 6.902 2.101", "Al 7.484 10.252 1.979", "N 4.493 10.068 1.893", "Al 7.408 3.444 1.932", "N 4.503 3.528 2.170", "Sc 7.301 6.857 2.084", "N 4.687 6.949 1.962"]}, "run_times": ["r²SCAN+rVV10 relaxation of the unit cell, with starts or steps proposed by the learned potential PET-MAD, and its Berry phases (4 atoms): 26 s on 8 vCPUs (AMD EPYC).", "r²SCAN+rVV10 relaxations and elastic bands of a clean wall in the DFT code, with starts or steps proposed by the learned potential PET-MAD (36 atoms): 259 s on 8 vCPUs (AMD EPYC).", "r²SCAN+rVV10 single points, with a search for lower electronic states (36 atoms): 39 s on 8 vCPUs (AMD EPYC).", "r²SCAN+rVV10 relaxations of the alloy's two single domains, in the DFT code, with starts or steps proposed by the learned potential PET-MAD (216 atoms): 491 s on 16 vCPUs (AMD EPYC).", "r²SCAN+rVV10 relaxations of the alloy with the wall at one place, in the DFT code, with starts or steps proposed by the learned potential PET-MAD, 5 runs (216 atoms): 238 to 368 s each on 16 vCPUs (AMD EPYC).", "r²SCAN+rVV10 elastic bands of one step of the wall, in the DFT code, with starts or steps proposed by the learned potential PET-MAD, 3 runs (216 atoms): 1,746 to 1,852 s each on 16 vCPUs (AMD EPYC).", "r²SCAN+rVV10 single points, with a search for lower electronic states (216 atoms): 1,458 s on 16 vCPUs (AMD EPYC).", "r²SCAN relaxation of the unit cell, with starts or steps proposed by the learned potential PET-MAD, and its Berry phases (4 atoms): 22 s on 8 vCPUs (AMD EPYC).", "r²SCAN single points, with a search for lower electronic states (216 atoms): 1,452 s on 16 vCPUs (AMD EPYC).", "PBEsol relaxation of the unit cell, with starts or steps proposed by the learned potential PET-MAD, and its Berry phases (4 atoms): 20 s on 8 vCPUs (AMD EPYC).", "PBEsol single points, with a search for lower electronic states (216 atoms): 314 s on 16 vCPUs (AMD EPYC).", "LDA relaxation of the unit cell, with starts or steps proposed by the learned potential PET-MAD, and its Berry phases (4 atoms): 17 s on 8 vCPUs (AMD EPYC).", "LDA single points, with a search for lower electronic states (216 atoms): 317 s on 16 vCPUs (AMD EPYC).", "HSE06 relaxation of the unit cell, with starts or steps proposed by the learned potential PET-MAD (4 atoms): 19 s on 8 vCPUs (AMD EPYC).", "HSE06 single points, with a search for lower electronic states (216 atoms): 182 s on one H200."]}